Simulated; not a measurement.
{"step": "CHOH* → CH* + OH*", "face": "Mo(110)", "about": "Part of a network of reactions for the thermal atomic layer deposition of Mo on itself. The slab was cut from the crystal at rev-vdW-DF2's lattice (a = 3.149 Å), and is 6.7 Å thick, with its lowest 50% of atoms held. In rev-vdW-DF2's tests of this slab with Cl, CO and an adatom, a finer k-mesh than the energies' moved an energy of adsorption by up to 0.03 eV (1.5%), a wider cell (where the site was the same) by 0.02 eV (0.8%), and more held layers by 0.02 eV (0.9%), where the percentages are of those energies' mean size. ", "method": "Plane-wave PAW DFT in our DFT code. rev-vdW-DF2 made the structures and vibrations, from starts that learned potentials proposed, and r²SCAN+rVV10, optB88-vdW and RPBE are single points on those structures. optB88-vdW is close kin to rev-vdW-DF2, so their agreement shows little, and RPBE has no dispersion, so it binds large fragments too weakly. A star marks what is adsorbed. Each fragment is alone in its cell on a clean face, where a film that grows is crowded and rough. Energies are electronic, with no zero-point energy unless they say so. The slab is Mo64, with its lowest 32 atoms held, in a cell of 1.12 nm² by 22.5 Å, with a dipole correction. Its k-mesh is 2×2 shifted for structures and 3×3 for energies, which are extrapolated from a Gaussian smearing of 0.2 eV. Each energy had a search for lower electronic states. rev-vdW-DF2's also tested for a magnet, and the other methods have spin only where it found one. Wavenumbers are with the slab held still, so by the reduced mass the stretch of a bond to one of its atoms is too low, by up to about half where that atom is much the lighter. Reactants and products are each at their lowest found, and apart, from runs that aren't among those timed here. Atoms count as bonded within 1.22 times the sum of their covalent radii plus 0.1 Å, and hollows of different stacking aren't told apart.", "search": "The learned potential PET-MAD began 18 scans and 40 guesses with the bonds half made, and refined the lowest, which it also tried at 24 other places. Another learned potential climbed from 32 copies of the lowest tops. DFT tried 3 of the lowest paths, and a lower one may exist. Moves between sites and conformers are taken to be faster than the step. One calculator jumped between all these structures, which is the likely cause of any warning on its trajectory's energy.", "known_errors": ["Against 15 barriers of small molecules on Ru, Rh, Ir and NiAl, derived from measurements (three are those of functionals that match molecular beams, one of them RPBE), the mean absolute error was 0.41 eV (46% of the mean size) in rev-vdW-DF2, 0.50 (55%) in r²SCAN+rVV10, 0.35 (39%) in optB88-vdW and 0.16 (18%) in RPBE. On average rev-vdW-DF2 put the 7 from the gas 0.56 eV (77%) too low, the 5 splittings on the surface 0.29 eV (31%) too low and the 3 recombinations 0.28 eV (22%) too high. In rev-vdW-DF2, 29 differences between them of over 0.2 eV (0.87 on average) were 58% off, and 86% had the right sign. So rev-vdW-DF2 missed our pass mark (0.2 eV and 25%, with differences under 50% off and 85% right in sign). RPBE met it. Trends between faces are barely tested. No measured case had a halogen, a precursor or a large ligand, or was on Mo or a silicide.", "A random 162 steps were searched again on PET-MAD alone, about three times as hard and from another seed. In rev-vdW-DF2 its top was over 0.1 eV lower (about 14% of a typical barrier) in 24, and that much higher in 11. Only 10 of the lower ones were converged saddles that lead to the products, and those were at most 0.5 eV lower.", "As a test of the program alone, VASP made r²SCAN+rVV10 single points on the same structures for 1099 steps of smaller fragments without spin. Its barriers differed from our DFT code's by a mean 0.004 eV (0.6% of their mean size), and by at most 0.03."], "outcome": "The top is a saddle that was converged on DFT's forces, with a negative curvature along its mode. DFT relaxations from its two sides gave the structures before and after it. Those could stop at 0.05 eV/Å, so either may be a shelf and no true minimum.", "top_above_the_reactants_eV": {"rev-vdW-DF2": 0.19, "r²SCAN+rVV10": 0.21, "optB88-vdW": 0.16, "RPBE": 0.17, "range": "0.05 eV, 27% of their mean size (0.05 eV without RPBE)"}, "reaction_energy_eV": {"rev-vdW-DF2": -2.2, "r²SCAN+rVV10": -2.42, "optB88-vdW": -2.26, "RPBE": -2.09, "range": "0.33 eV, 15% of their mean size (0.22 eV without RPBE)", "signs": "agree"}, "rates": {"about": "By transition-state theory, at kT/h over the highest in free energy of the top and the two sides, with no tunnelling, diffusion or count of equivalent paths. Where two fragments meet, a constant is per site, and is to be multiplied by both coverages. The adsorbate's atoms vibrate harmonically on a rigid slab, with imaginary modes and those under 50 cm⁻¹ raised to that, which understates the entropy of what is loosely bound.", "°C": [200, 300, 400], "forward": {"rev-vdW-DF2_zero_point_change_to_the_top_eV": -0.05, "rev-vdW-DF2_prefactor_over_the_top_at_300_°C_per_s": "1.3e+13", "log10_rate_constant_per_s": {"rev-vdW-DF2": [11.5, 11.9, 12.1], "r²SCAN+rVV10": [11.3, 11.7, 12.0], "optB88-vdW": [11.9, 12.2, 12.4], "RPBE": [11.8, 12.1, 12.3], "range": [0.6, 0.5, 0.4], "range_without_RPBE": [0.6, 0.5, 0.4]}}, "backward": {"rev-vdW-DF2_zero_point_change_to_the_top_eV": -0.01, "rev-vdW-DF2_prefactor_over_the_top_at_300_°C_per_s": "1.3e+13", "log10_rate_constant_per_s": {"rev-vdW-DF2": [-12.3, -7.8, -4.7], "r²SCAN+rVV10": [-14.9, -10.0, -6.5], "optB88-vdW": [-12.5, -8.0, -4.8], "RPBE": [-10.8, -6.6, -3.7], "range": [4.1, 3.4, 2.8], "range_without_RPBE": [2.6, 2.2, 1.8]}}}, "in_rev-vdW-DF2": {"apart": {"CHOH*": "C to 3 Mo; H to 1 Mo; O to 1 Mo", "CH*": "C to 4 Mo", "OH*": "O to 3 Mo"}, "along_the_path": {"before": {"eV_against_the_top_on_the_structures_mesh": -0.17, "parting_C1–O3_Å": 1.46, "bonded": "C to 3 Mo; H to 1 Mo; O to 1 Mo"}, "top": {"eV_against_the_top_on_the_structures_mesh": 0.0, "parting_C1–O3_Å": 1.76, "bonded": "C to 3 Mo; O to 1 Mo"}, "after": {"eV_against_the_top_on_the_structures_mesh": -2.44, "parting_C1–O3_Å": 3.79, "bonded": "C to 4 Mo; O to 3 Mo"}}, "at_the_top": {"bonds_to_the_slab_Å": {"C1–Mo(s)": [2.1, 2.21, 2.32], "O3–Mo(s)": [2.12]}, "own_bonds_Å": {"C1–H2": 1.1, "C1–O3": 1.76, "O3–H4": 0.98}, "bader_charge_e": -0.96, "bader_charges_e": {"C1": -0.62, "H2": 0.08, "O3": -0.96, "H4": 0.54}, "work_function_eV": {"clean": 4.84, "with_it": 4.68}, "d_band_centre_of_the_bonded_atoms_when_clean_eV": -0.21, "largest_move_of_a_slab_atom_Å": 0.12, "wavenumbers_cm-1": "445i 139 162 349 396 404 501 641 859 967 2938 3561", "structure_Å": "C1 0.00 0.00 1.46; H2 0.17 -0.66 2.33; O3 -1.27 0.95 2.20; H4 -0.81 1.77 2.49; Mo(s) 1.23 1.02 0.09; Mo(s) -0.62 -1.57 0.03; Mo(s) -1.57 1.03 0.10"}}, "run_times": ["a search for a fragment's poses with the learned potential PET-MAD (68 atoms): 107 s on 16 vCPUs (AMD EPYC).", "a search for a step's saddles with the learned potential PET-MAD (68 atoms): 310 s on 16 vCPUs (AMD EPYC).", "rev-vdW-DF2 search for a saddle and its ends in our DFT code, with the learned potential PET-MAD choosing the steps (68 atoms): 1,113 s on 16 vCPUs (AMD EPYC).", "rev-vdW-DF2 relaxation of a slab in our DFT code (64 atoms): 29 s on 16 vCPUs (AMD EPYC).", "rev-vdW-DF2 single point on a slab in our DFT code, with a search for lower electronic states, 3 runs (64 to 68 atoms): 19 to 275 s each on 16 vCPUs (AMD EPYC).", "r²SCAN+rVV10 single point on a slab in our DFT code, with a search for lower electronic states, 2 runs (64 to 68 atoms): 117 to 123 s each on 16 vCPUs (AMD EPYC).", "optB88-vdW single point on a slab in our DFT code, with a search for lower electronic states, 2 runs (64 to 68 atoms): 37 to 63 s each on 16 vCPUs (AMD EPYC).", "RPBE single point on a slab in our DFT code, with a search for lower electronic states, 2 runs (64 to 68 atoms): 32 s each on 16 vCPUs (AMD EPYC).", "searches for saddles and their ends with a learned potential, and not DFT (68 atoms): 11 s on one shared H100.", "rev-vdW-DF2 force constants of an adsorbate by finite differences in our DFT code (68 atoms): 377 s on 16 vCPUs (AMD EPYC)."]}